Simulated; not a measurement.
{"formula": "BaZn2(BO3)2", "space_group": "P2_12_12_1", "property": "refractive index and optical absorption", "method": {"name": "r²SCAN by independent particles, moved to HSE06's gap, without excitons, local fields, phonons or spin–orbit coupling", "program": "dft", "known_error": "In our tests on 54 crystals with direct gaps over 1.2 eV, it missed the refractive index measured below the gap by 3% on average, while Abbe numbers were about a quarter too high, and absorption near the edge was often only half the measured."}, "notes": ["The remaining notes are on the crystal's structure and ground state.", "The gap in r²SCAN is typically 20 to 30% too narrow, by our tests."], "values": {"refractive_index_at_long_wavelengths": 1.71, "electronic_permittivity": 2.93, "refractive_index_at_589_nm": 1.73, "refractive_index_at_589_nm_by_polarisation": {"along a": 1.74, "along b": 1.71, "along c": 1.74}, "birefringence_at_long_wavelengths": 0.029, "birefringence_at_589_nm": 0.031, "abbe_number": 57, "onset_of_direct_absorption_at_1_per_μm_eV": 5.65, "onset_above_band_gap_eV": 0.44, "onset_of_direct_absorption_at_10_per_μm_eV": 6.73, "direct_absorption_at_589_nm_per_μm": 0, "efficiency_of_an_ideal_solar_cell_0.5_μm_thick_by_direct_absorption_percent": 0.0}, "structure": {"cell": {"a": 4.922, "b": 9.307, "c": 12.131}, "sites": [["Ba", "4a", 0.0306, 0.1047, 0.271], ["Zn", "4a", 0.0473, 0.1302, 0.6052], ["Zn", "4a", 0.0497, 0.3417, 0.0314], ["B", "4a", 0.0303, 0.166, 0.8337], ["B", "4a", 0.0598, 0.4105, 0.5067], ["O", "4a", 0.0372, 0.8342, 0.9054], ["O", "4a", 0.0867, 0.9386, 0.0861], ["O", "4a", 0.0997, 0.5932, 0.748], ["O", "4a", 0.1219, 0.7495, 0.5926], ["O", "4a", 0.1692, 0.5394, 0.0128], ["O", "4a", 0.1922, 0.8335, 0.3425]], "relaxed_in": "r²SCAN", "starting_structure": "a measured one from the Crystallography Open Database"}, "ground_state": {"method": "r²SCAN", "program": "dft", "energy_above_hull_meV_per_atom": 5, "magnetic_order": "none"}, "notes_on_the_results": {"notes": ["Every transition is moved up by 1.26 eV, which makes the least direct gap 5.31 eV, as in HSE06. The band gap in HSE06 is 5.21 eV, and without phonons nothing is absorbed between the two.", "The transition across r²SCAN's least direct gap, at Γ, is forbidden or nearly so: its Kane energy 2|p|²/m is under 0.01 eV. The first transition at that point whose mean Kane energy is 1 eV or more lies 2.12 eV higher.", "Direct absorption that is under 1 per μm, but can still matter in a thick piece, begins at the least direct gap of 5.31 eV.", "Some polarisation reaches 1 per μm at 5.55 eV, and at 5.91 eV all of them do, a spread of 0.36 eV. By axis, it is first reached at 5.55 eV along a, 5.91 eV along b and 5.79 eV along c.", "Up to 12 eV, the mean ε₂, smoothed, has a peak of 3.0 at 9.2 eV.", "The onsets share the error of HSE06's gap. In our tests on crystals other than halides to which it gave 4 to 6 eV, HSE06 missed 14 measured band gaps by 0.4 eV on average, nearly always too narrow, and 28 edges of absorption by as much, either way."]}, "run_times": {"this_property": ["HSE06 single point with band energies (44 atoms, 8 k-points, bands at 5 k-points): 1.7 min on 16 vCPUs (AMD EPYC).", "r²SCAN single point with independent-particle optics, 2 runs (44 atoms, 36 k-points): 35 s (1 k-point for the optics, 93 empty bands) and 8.3 min (143 empty bands) on 16 vCPUs (AMD EPYC).", "Together these used 2.8 vCPU-hours."]}}